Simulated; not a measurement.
{"series": "A molecule breaks one of a surface atom's bonds (the proton's relay: none; the surface: Si(100)-(2×1), with one Cl on each dimer atom; the site: 1; the bond: to *Ge (a back bond); the atom's end groups: Cl₂; the atom's bonds to the solid: 2; the earlier steps: 1 × Cl₂; the atom's replaced neighbours: 3 Ge)", "what_changes": "the etchant", "about": "These values are gathered from the members' own records, and the series may have further members that aren't given here. A pair of members is compared in the methods that have both. The methods disagree on it if two put it in opposite orders, each by more than any stated margin, and it's otherwise too close to tell if one is within that margin. Signs are counted likewise. A percentage is null where the mean size is within the margin. Agreement between methods doesn't show that they're right.", "quantities": [{"quantity": "the barrier from the lowest earlier minimum on the surface to the saddle, in eV", "methods_and_checks": [{"for": ["Cl₂"], "about": "Plane-wave PAW DFT on slabs in the DFT code, with no zero-point terms. A learned potential proposed the structures, r²SCAN+rVV10 converged them, and any other method is a single point on those. Where 17 saddles from the same search were set against experiments, mostly for small molecules on silicon and metals, r²SCAN+rVV10's energy from the gas was off by 0.38 eV on average (70% of their mean size), and too low in 16. Against seven measured activation energies of eliminations from silanes, halodisilanes and germanes in the gas, r²SCAN+rVV10 with zero-point terms was off by 0.18 eV on average (8%), and missed our mark on the changes between like reactions (0.28 eV off, or about 100% of their mean size). On those molecules ωB97M-V (7%) and CCSD(T) (5%) met our marks. The highest step of one atom's removal didn't predict the measured activation energies of eight whole etches of Si and SiO₂, and missed our mark. Three of those, all by halogens or their atoms, had a stage for which no path to a stable product was found, and the other five were off by 0.8 eV on average (about 80%). RPBE has no dispersion term, so can put a state that dispersion binds, as it does a large adsorbed molecule, far too high. The methods' agreement is therefore also counted without it."}, {"for": ["HCl"], "about": "Plane-wave PAW DFT on slabs in the DFT code, with no zero-point terms. A learned potential proposed the structures, r²SCAN+rVV10 converged them, and any other method is a single point on those. Where 17 saddles from the same search were set against experiments, mostly for small molecules on silicon and metals, r²SCAN+rVV10's energy from the gas was off by 0.38 eV on average (70% of their mean size), and too low in 16. Against seven measured activation energies of eliminations from silanes, halodisilanes and germanes in the gas, r²SCAN+rVV10 with zero-point terms was off by 0.18 eV on average (8%), and missed our mark on the changes between like reactions (0.28 eV off, or about 100% of their mean size). On those molecules ωB97M-V (7%) and CCSD(T) (5%) met our marks. The highest step of one atom's removal didn't predict the measured activation energies of eight whole etches of Si and SiO₂, and missed our mark. Three of those, all by halogens or their atoms, had a stage for which no path to a stable product was found, and the other five were off by 0.8 eV on average (about 80%). RPBE has no dispersion term, so can put a state that dispersion binds, as it does a large adsorbed molecule, far too high. The methods' agreement is therefore also counted without it. A value “on a cluster” is a hybrid's on the slab, corrected to the named method on a cluster that is cut from it, and so isn't independent of that hybrid's."}], "members": [{"member": "Cl₂", "note": "Its own record lists a doubt. Its layer is crowded, and the value includes that strain or its relief.", "r²SCAN+rVV10": 0.62, "HSE06-D3(BJ)": 0.67, "rev-vdW-DF2": 0.57, "RPBE": 1.12, "ωB97M-V": 0.71}, {"member": "HCl", "note": "Its own record lists a doubt. Its layer is crowded, and the value includes that strain or its relief. A proton is held on the way by the surface's own Cl, so the surface helps this path as a base or a relay would. ", "r²SCAN+rVV10": 1.41, "HSE06-D3(BJ)": 1.44, "rev-vdW-DF2": 1.28, "RPBE": 1.61, "ωB97M-V on a cluster": 1.47}], "agreement": {"margin": 0.03, "all methods but RPBE and ωB97M-V on a cluster": {"on_each_member's_sign": {"agree": 2, "disagree": 0}, "on_each_pair's_order": {"agree": 1, "disagree": 0}}, "all methods": {"on_each_member's_sign": {"agree": 2, "disagree": 0}, "on_each_pair's_order": {"agree": 1, "disagree": 0}}, "HSE06-D3(BJ) against r²SCAN+rVV10": {"on_each_member's_sign": {"agree": 2, "disagree": 0}, "on_each_pair's_order": {"agree": 1, "disagree": 0}, "mean_difference": 0.04, "mean_absolute_difference_as_percent_of_the_mean_size": 3.9, "mean_absolute_difference_in_changes_between_members_as_percent_of_their_mean_size": 2.5}, "rev-vdW-DF2 against r²SCAN+rVV10": {"on_each_member's_sign": {"agree": 2, "disagree": 0}, "on_each_pair's_order": {"agree": 1, "disagree": 0}, "mean_difference": -0.09, "mean_absolute_difference_as_percent_of_the_mean_size": 8.9, "mean_absolute_difference_in_changes_between_members_as_percent_of_their_mean_size": 10.1}, "RPBE against r²SCAN+rVV10": {"on_each_member's_sign": {"agree": 2, "disagree": 0}, "on_each_pair's_order": {"agree": 1, "disagree": 0}, "mean_difference": 0.35, "mean_absolute_difference_as_percent_of_the_mean_size": 34.5, "mean_absolute_difference_in_changes_between_members_as_percent_of_their_mean_size": 38.0}}}, {"quantity": "the largest rise on the whole way from the reactants to the products, any desorption included, in eV", "methods_and_checks": [{"for": ["Cl₂"], "about": "Plane-wave PAW DFT on slabs in the DFT code, with no zero-point terms. A learned potential proposed the structures, r²SCAN+rVV10 converged them, and any other method is a single point on those. Where 17 saddles from the same search were set against experiments, mostly for small molecules on silicon and metals, r²SCAN+rVV10's energy from the gas was off by 0.38 eV on average (70% of their mean size), and too low in 16. Against seven measured activation energies of eliminations from silanes, halodisilanes and germanes in the gas, r²SCAN+rVV10 with zero-point terms was off by 0.18 eV on average (8%), and missed our mark on the changes between like reactions (0.28 eV off, or about 100% of their mean size). On those molecules ωB97M-V (7%) and CCSD(T) (5%) met our marks. The highest step of one atom's removal didn't predict the measured activation energies of eight whole etches of Si and SiO₂, and missed our mark. Three of those, all by halogens or their atoms, had a stage for which no path to a stable product was found, and the other five were off by 0.8 eV on average (about 80%). RPBE has no dispersion term, so can put a state that dispersion binds, as it does a large adsorbed molecule, far too high. The methods' agreement is therefore also counted without it."}, {"for": ["HCl"], "about": "Plane-wave PAW DFT on slabs in the DFT code, with no zero-point terms. A learned potential proposed the structures, r²SCAN+rVV10 converged them, and any other method is a single point on those. Where 17 saddles from the same search were set against experiments, mostly for small molecules on silicon and metals, r²SCAN+rVV10's energy from the gas was off by 0.38 eV on average (70% of their mean size), and too low in 16. Against seven measured activation energies of eliminations from silanes, halodisilanes and germanes in the gas, r²SCAN+rVV10 with zero-point terms was off by 0.18 eV on average (8%), and missed our mark on the changes between like reactions (0.28 eV off, or about 100% of their mean size). On those molecules ωB97M-V (7%) and CCSD(T) (5%) met our marks. The highest step of one atom's removal didn't predict the measured activation energies of eight whole etches of Si and SiO₂, and missed our mark. Three of those, all by halogens or their atoms, had a stage for which no path to a stable product was found, and the other five were off by 0.8 eV on average (about 80%). RPBE has no dispersion term, so can put a state that dispersion binds, as it does a large adsorbed molecule, far too high. The methods' agreement is therefore also counted without it. A value “on a cluster” is a hybrid's on the slab, corrected to the named method on a cluster that is cut from it, and so isn't independent of that hybrid's."}], "members": [{"member": "Cl₂", "note": "Its own record lists a doubt. Its layer is crowded, and the value includes that strain or its relief.", "r²SCAN+rVV10": 0.62, "HSE06-D3(BJ)": 0.67, "rev-vdW-DF2": 0.57, "RPBE": 1.29, "ωB97M-V": 0.71}, {"member": "HCl", "note": "Its own record lists a doubt. Its layer is crowded, and the value includes that strain or its relief. A proton is held on the way by the surface's own Cl, so the surface helps this path as a base or a relay would. ", "r²SCAN+rVV10": 1.41, "HSE06-D3(BJ)": 1.44, "rev-vdW-DF2": 1.28, "RPBE": 1.7, "ωB97M-V on a cluster": 1.47}], "agreement": {"margin": 0.03, "all methods but RPBE and ωB97M-V on a cluster": {"on_each_member's_sign": {"agree": 2, "disagree": 0}, "on_each_pair's_order": {"agree": 1, "disagree": 0}}, "all methods": {"on_each_member's_sign": {"agree": 2, "disagree": 0}, "on_each_pair's_order": {"agree": 1, "disagree": 0}}, "HSE06-D3(BJ) against r²SCAN+rVV10": {"on_each_member's_sign": {"agree": 2, "disagree": 0}, "on_each_pair's_order": {"agree": 1, "disagree": 0}, "mean_difference": 0.04, "mean_absolute_difference_as_percent_of_the_mean_size": 3.9, "mean_absolute_difference_in_changes_between_members_as_percent_of_their_mean_size": 2.5}, "rev-vdW-DF2 against r²SCAN+rVV10": {"on_each_member's_sign": {"agree": 2, "disagree": 0}, "on_each_pair's_order": {"agree": 1, "disagree": 0}, "mean_difference": -0.09, "mean_absolute_difference_as_percent_of_the_mean_size": 8.9, "mean_absolute_difference_in_changes_between_members_as_percent_of_their_mean_size": 10.1}, "RPBE against r²SCAN+rVV10": {"on_each_member's_sign": {"agree": 2, "disagree": 0}, "on_each_pair's_order": {"agree": 1, "disagree": 0}, "mean_difference": 0.48, "mean_absolute_difference_as_percent_of_the_mean_size": 47.3, "mean_absolute_difference_in_changes_between_members_as_percent_of_their_mean_size": 48.1}}}, {"quantity": "the saddle's energy from the gas, in eV", "methods_and_checks": [{"for": ["Cl₂"], "about": "Plane-wave PAW DFT on slabs in the DFT code, with no zero-point terms. A learned potential proposed the structures, r²SCAN+rVV10 converged them, and any other method is a single point on those. Where 17 saddles from the same search were set against experiments, mostly for small molecules on silicon and metals, r²SCAN+rVV10's energy from the gas was off by 0.38 eV on average (70% of their mean size), and too low in 16. Against seven measured activation energies of eliminations from silanes, halodisilanes and germanes in the gas, r²SCAN+rVV10 with zero-point terms was off by 0.18 eV on average (8%), and missed our mark on the changes between like reactions (0.28 eV off, or about 100% of their mean size). On those molecules ωB97M-V (7%) and CCSD(T) (5%) met our marks. The highest step of one atom's removal didn't predict the measured activation energies of eight whole etches of Si and SiO₂, and missed our mark. Three of those, all by halogens or their atoms, had a stage for which no path to a stable product was found, and the other five were off by 0.8 eV on average (about 80%). RPBE has no dispersion term, so can put a state that dispersion binds, as it does a large adsorbed molecule, far too high. The methods' agreement is therefore also counted without it."}, {"for": ["HCl"], "about": "Plane-wave PAW DFT on slabs in the DFT code, with no zero-point terms. A learned potential proposed the structures, r²SCAN+rVV10 converged them, and any other method is a single point on those. Where 17 saddles from the same search were set against experiments, mostly for small molecules on silicon and metals, r²SCAN+rVV10's energy from the gas was off by 0.38 eV on average (70% of their mean size), and too low in 16. Against seven measured activation energies of eliminations from silanes, halodisilanes and germanes in the gas, r²SCAN+rVV10 with zero-point terms was off by 0.18 eV on average (8%), and missed our mark on the changes between like reactions (0.28 eV off, or about 100% of their mean size). On those molecules ωB97M-V (7%) and CCSD(T) (5%) met our marks. The highest step of one atom's removal didn't predict the measured activation energies of eight whole etches of Si and SiO₂, and missed our mark. Three of those, all by halogens or their atoms, had a stage for which no path to a stable product was found, and the other five were off by 0.8 eV on average (about 80%). RPBE has no dispersion term, so can put a state that dispersion binds, as it does a large adsorbed molecule, far too high. The methods' agreement is therefore also counted without it. A value “on a cluster” is a hybrid's on the slab, corrected to the named method on a cluster that is cut from it, and so isn't independent of that hybrid's."}], "members": [{"member": "Cl₂", "note": "Its own record lists a doubt. Its layer is crowded, and the value includes that strain or its relief.", "r²SCAN+rVV10": 0.39, "HSE06-D3(BJ)": 0.45, "rev-vdW-DF2": 0.37, "RPBE": 1.29, "ωB97M-V": 0.49}, {"member": "HCl", "note": "Its own record lists a doubt. Its layer is crowded, and the value includes that strain or its relief. A proton is held on the way by the surface's own Cl, so the surface helps this path as a base or a relay would. ", "r²SCAN+rVV10": 1.23, "HSE06-D3(BJ)": 1.26, "rev-vdW-DF2": 1.12, "RPBE": 1.7, "ωB97M-V on a cluster": 1.31}], "agreement": {"margin": 0.03, "all methods but RPBE and ωB97M-V on a cluster": {"on_each_member's_sign": {"agree": 2, "disagree": 0}, "on_each_pair's_order": {"agree": 1, "disagree": 0}}, "all methods": {"on_each_member's_sign": {"agree": 2, "disagree": 0}, "on_each_pair's_order": {"agree": 1, "disagree": 0}}, "HSE06-D3(BJ) against r²SCAN+rVV10": {"on_each_member's_sign": {"agree": 2, "disagree": 0}, "on_each_pair's_order": {"agree": 1, "disagree": 0}, "mean_difference": 0.045, "mean_absolute_difference_as_percent_of_the_mean_size": 5.6, "mean_absolute_difference_in_changes_between_members_as_percent_of_their_mean_size": 3.6}, "rev-vdW-DF2 against r²SCAN+rVV10": {"on_each_member's_sign": {"agree": 2, "disagree": 0}, "on_each_pair's_order": {"agree": 1, "disagree": 0}, "mean_difference": -0.065, "mean_absolute_difference_as_percent_of_the_mean_size": 8.0, "mean_absolute_difference_in_changes_between_members_as_percent_of_their_mean_size": 10.7}, "RPBE against r²SCAN+rVV10": {"on_each_member's_sign": {"agree": 2, "disagree": 0}, "on_each_pair's_order": {"agree": 1, "disagree": 0}, "mean_difference": 0.685, "mean_absolute_difference_as_percent_of_the_mean_size": 84.6, "mean_absolute_difference_in_changes_between_members_as_percent_of_their_mean_size": 51.2}}}, {"quantity": "the adsorption energy, in eV", "methods_and_checks": [{"for": ["Cl₂"], "about": "Plane-wave PAW DFT on slabs in the DFT code, with no zero-point terms. A learned potential proposed the structures, r²SCAN+rVV10 converged them, and any other method is a single point on those. Where 17 saddles from the same search were set against experiments, mostly for small molecules on silicon and metals, r²SCAN+rVV10's energy from the gas was off by 0.38 eV on average (70% of their mean size), and too low in 16. Against seven measured activation energies of eliminations from silanes, halodisilanes and germanes in the gas, r²SCAN+rVV10 with zero-point terms was off by 0.18 eV on average (8%), and missed our mark on the changes between like reactions (0.28 eV off, or about 100% of their mean size). On those molecules ωB97M-V (7%) and CCSD(T) (5%) met our marks. The highest step of one atom's removal didn't predict the measured activation energies of eight whole etches of Si and SiO₂, and missed our mark. Three of those, all by halogens or their atoms, had a stage for which no path to a stable product was found, and the other five were off by 0.8 eV on average (about 80%). RPBE has no dispersion term, so can put a state that dispersion binds, as it does a large adsorbed molecule, far too high. The methods' agreement is therefore also counted without it."}, {"for": ["HCl"], "about": "Plane-wave PAW DFT on slabs in the DFT code, with no zero-point terms. A learned potential proposed the structures, r²SCAN+rVV10 converged them, and any other method is a single point on those. Where 17 saddles from the same search were set against experiments, mostly for small molecules on silicon and metals, r²SCAN+rVV10's energy from the gas was off by 0.38 eV on average (70% of their mean size), and too low in 16. Against seven measured activation energies of eliminations from silanes, halodisilanes and germanes in the gas, r²SCAN+rVV10 with zero-point terms was off by 0.18 eV on average (8%), and missed our mark on the changes between like reactions (0.28 eV off, or about 100% of their mean size). On those molecules ωB97M-V (7%) and CCSD(T) (5%) met our marks. The highest step of one atom's removal didn't predict the measured activation energies of eight whole etches of Si and SiO₂, and missed our mark. Three of those, all by halogens or their atoms, had a stage for which no path to a stable product was found, and the other five were off by 0.8 eV on average (about 80%). RPBE has no dispersion term, so can put a state that dispersion binds, as it does a large adsorbed molecule, far too high. The methods' agreement is therefore also counted without it. A value “on a cluster” is a hybrid's on the slab, corrected to the named method on a cluster that is cut from it, and so isn't independent of that hybrid's."}], "members": [{"member": "Cl₂", "note": "Its own record lists a doubt. Its layer is crowded, and the value includes that strain or its relief.", "r²SCAN+rVV10": -0.23, "HSE06-D3(BJ)": -0.22, "rev-vdW-DF2": -0.2, "RPBE": 0.17, "ωB97M-V": -0.22}, {"member": "HCl", "note": "Its own record lists a doubt. Its layer is crowded, and the value includes that strain or its relief.", "r²SCAN+rVV10": -0.17, "HSE06-D3(BJ)": -0.18, "rev-vdW-DF2": -0.15, "RPBE": 0.08, "ωB97M-V on a cluster": -0.16}], "agreement": {"margin": 0.03, "all methods but RPBE and ωB97M-V on a cluster": {"on_each_member's_sign": {"agree": 2, "disagree": 0}, "on_each_pair's_order": {"agree": 1, "disagree": 0}}, "all methods": {"on_each_member's_sign": {"agree": 0, "disagree": 2}, "on_each_pair's_order": {"agree": 0, "disagree": 1}}, "HSE06-D3(BJ) against r²SCAN+rVV10": {"on_each_member's_sign": {"agree": 2, "disagree": 0}, "on_each_pair's_order": {"agree": 1, "disagree": 0}, "mean_difference": 0.0, "mean_absolute_difference_as_percent_of_the_mean_size": 5.0, "mean_absolute_difference_in_changes_between_members_as_percent_of_their_mean_size": 33.3}, "rev-vdW-DF2 against r²SCAN+rVV10": {"on_each_member's_sign": {"agree": 2, "disagree": 0}, "on_each_pair's_order": {"agree": 1, "disagree": 0}, "mean_difference": 0.025, "mean_absolute_difference_as_percent_of_the_mean_size": 12.5, "mean_absolute_difference_in_changes_between_members_as_percent_of_their_mean_size": 16.7}, "RPBE against r²SCAN+rVV10": {"on_each_member's_sign": {"agree": 0, "disagree": 2}, "on_each_pair's_order": {"agree": 0, "disagree": 1}, "mean_difference": 0.325, "mean_absolute_difference_as_percent_of_the_mean_size": 162.5, "mean_absolute_difference_in_changes_between_members_as_percent_of_their_mean_size": 250.0}}}, {"quantity": "the reaction energy, in eV", "methods_and_checks": [{"for": ["Cl₂"], "about": "Plane-wave PAW DFT on slabs in the DFT code, with no zero-point terms. A learned potential proposed the structures, r²SCAN+rVV10 converged them, and any other method is a single point on those. Where 17 saddles from the same search were set against experiments, mostly for small molecules on silicon and metals, r²SCAN+rVV10's energy from the gas was off by 0.38 eV on average (70% of their mean size), and too low in 16. Against seven measured activation energies of eliminations from silanes, halodisilanes and germanes in the gas, r²SCAN+rVV10 with zero-point terms was off by 0.18 eV on average (8%), and missed our mark on the changes between like reactions (0.28 eV off, or about 100% of their mean size). On those molecules ωB97M-V (7%) and CCSD(T) (5%) met our marks. The highest step of one atom's removal didn't predict the measured activation energies of eight whole etches of Si and SiO₂, and missed our mark. Three of those, all by halogens or their atoms, had a stage for which no path to a stable product was found, and the other five were off by 0.8 eV on average (about 80%). RPBE has no dispersion term, so can put a state that dispersion binds, as it does a large adsorbed molecule, far too high. The methods' agreement is therefore also counted without it."}, {"for": ["HCl"], "about": "Plane-wave PAW DFT on slabs in the DFT code, with no zero-point terms. A learned potential proposed the structures, r²SCAN+rVV10 converged them, and any other method is a single point on those. Where 17 saddles from the same search were set against experiments, mostly for small molecules on silicon and metals, r²SCAN+rVV10's energy from the gas was off by 0.38 eV on average (70% of their mean size), and too low in 16. Against seven measured activation energies of eliminations from silanes, halodisilanes and germanes in the gas, r²SCAN+rVV10 with zero-point terms was off by 0.18 eV on average (8%), and missed our mark on the changes between like reactions (0.28 eV off, or about 100% of their mean size). On those molecules ωB97M-V (7%) and CCSD(T) (5%) met our marks. The highest step of one atom's removal didn't predict the measured activation energies of eight whole etches of Si and SiO₂, and missed our mark. Three of those, all by halogens or their atoms, had a stage for which no path to a stable product was found, and the other five were off by 0.8 eV on average (about 80%). RPBE has no dispersion term, so can put a state that dispersion binds, as it does a large adsorbed molecule, far too high. The methods' agreement is therefore also counted without it. A value “on a cluster” is a hybrid's on the slab, corrected to the named method on a cluster that is cut from it, and so isn't independent of that hybrid's."}], "members": [{"member": "Cl₂", "note": "Its own record lists a doubt. Its layer is crowded, and the value includes that strain or its relief.", "r²SCAN+rVV10": -2.54, "HSE06-D3(BJ)": -2.42, "rev-vdW-DF2": -2.31, "RPBE": -1.3, "ωB97M-V": -2.6}, {"member": "HCl", "note": "Its own record lists a doubt. Its layer is crowded, and the value includes that strain or its relief.", "r²SCAN+rVV10": -0.9, "HSE06-D3(BJ)": -0.83, "rev-vdW-DF2": -0.69, "RPBE": -0.08, "ωB97M-V on a cluster": -0.95}], "agreement": {"margin": 0.03, "all methods but RPBE and ωB97M-V on a cluster": {"on_each_member's_sign": {"agree": 2, "disagree": 0}, "on_each_pair's_order": {"agree": 1, "disagree": 0}}, "all methods": {"on_each_member's_sign": {"agree": 2, "disagree": 0}, "on_each_pair's_order": {"agree": 1, "disagree": 0}}, "HSE06-D3(BJ) against r²SCAN+rVV10": {"on_each_member's_sign": {"agree": 2, "disagree": 0}, "on_each_pair's_order": {"agree": 1, "disagree": 0}, "mean_difference": 0.095, "mean_absolute_difference_as_percent_of_the_mean_size": 5.5, "mean_absolute_difference_in_changes_between_members_as_percent_of_their_mean_size": 3.0}, "rev-vdW-DF2 against r²SCAN+rVV10": {"on_each_member's_sign": {"agree": 2, "disagree": 0}, "on_each_pair's_order": {"agree": 1, "disagree": 0}, "mean_difference": 0.22, "mean_absolute_difference_as_percent_of_the_mean_size": 12.8, "mean_absolute_difference_in_changes_between_members_as_percent_of_their_mean_size": 1.2}, "RPBE against r²SCAN+rVV10": {"on_each_member's_sign": {"agree": 2, "disagree": 0}, "on_each_pair's_order": {"agree": 1, "disagree": 0}, "mean_difference": 1.03, "mean_absolute_difference_as_percent_of_the_mean_size": 59.9, "mean_absolute_difference_in_changes_between_members_as_percent_of_their_mean_size": 25.6}}}]}